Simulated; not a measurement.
{"property": "formation energy and charge levels of a defect in a 2D semiconductor or insulator", "host": "monolayer h-BN (honeycomb)", "formula": "BN", "defect": "H on a site of N", "symbol": "H_N", "series": ["Atoms on a site of N, in monolayer h-BN, with what is put in changing", "Monolayers with H on the site of an anion, with the host changing"], "method": "Plane-wave PAW DFT in our DFT code, on a free-standing monolayer that repeats only in its plane, with no symmetry and no vibrations. r²SCAN+rVV10 made 72 rough relaxations in a cell of 50 sites at one k-point, from different sites, remade bonds, random moves and net spins, and from the lowest neutral shapes among 120 relaxations in the learned potential PET-MAD and in another. r²SCAN+rVV10 relaxed the lowest few at each charge in the main cell of 162 sites at Γ, and HSE06, which has no dispersion here, relaxed the lowest few of those, and each charge's shape at the next. r²SCAN+rVV10 also tried HSE06's lowest. rev-vdW-DF2 relaxed only r²SCAN+rVV10's lowest, or failing that HSE06's. Each of these three functionals has its own lattice, which is held. Forces were brought under 0.025 eV/Å. The charges from −2 to +2 were tried. The screened hybrid is a single point on HSE06's structure. It is r²SCAN with a share of exact exchange that follows the sheet's calculated screening, from 18% at short range to 100% at long range. Spin–orbit coupling is only in the values that name it, which are single points with any moment along the normal. Each listed charge's lowest state in the main cell was tested by our DFT code's search for lower electronic states. A charged cell is corrected to a lone defect by our own form of the dielectric-slab correction (after Komsa and others, Phys. Rev. X 4, 031044), with r²SCAN+rVV10's static polarisabilities and the far atoms' potentials.", "lab_check_and_known_error": "This kind missed its lab check for levels, sites and ionisation energies, and passed it for the type of doping. The levels were measured by tunnelling in Mo and W dichalcogenides on substrates, while these sheets are free, and are themselves uncertain by 0.1 to 0.35 eV. With spin–orbit shifts added, HSE06's one-electron levels missed 21 measured depths by 0.30 eV on average (14% of the gap, against a mark of 10%), mostly by being shallower, and ordered 87% of clearly different pairs rightly. Its charge transition levels missed 12 by 0.29 eV (15%), the screened hybrid's by 0.27 (14%), and both ordered only 55% rightly. HSE06 had the measured type of doping in 24 of 26 cases, and the site, shape or spin in 10 of 14, some of them measured on thicker crystals, and two hosts' ionisation energies missed by 3% on average. Before doubtful measurements were set aside those were 25 of 29, 10 of 15 and, for three hosts, 6%. No formation energy was checked against a measurement. In r²SCAN+rVV10, and mostly in Mo and W dichalcogenides, a cell about twice as large moved formation energies and levels by 0.02 eV on average (under 1% of the mean energy or gap), though a shallow carrier's can move by 0.2. In that functional VASP repeated 49 formation energies to 0.02 eV on average (0.7% of their mean size), and 99 levels to under 0.01 eV (0.3% of the gap). In 59 cases from across this kind, a search with three times the starts found an HSE06 state that was over 0.1 eV lower (4% of a typical gap) at 10 of 195 charges, by up to 0.85 eV, though at none in a Mo or W dichalcogenide.", "definitions": "A defect counts as named while its guests stay near their sites and no other atom leaves its own by most of a bond. Other defects of the same atoms, such as swaps, weren't searched in full. Charge transition levels are thermodynamic, between the lowest shapes and spins found at each charge, and include the weakly screened energy of charging a sheet in vacuum. Of the band gaps, only the screened hybrid's and G₀W₀'s have that energy too, so a level just beyond another method's edge (a negative depth) can be inside a free sheet's gap. The screened hybrid's depths can be a few tenths of an eV too large, as its gap is mostly wider than G₀W₀'s and lacks spin–orbit coupling. A substrate or a dielectric would narrow the gap, and make donors and acceptors shallower. A carrier spreads over the cell if its mean weight on the outer half of the atoms is over 60% of that on all. A charge that is only such a carrier isn't counted, and a method that doesn't hold a charge has no value for its levels. A defect that is positive at mid-gap acts as a donor, and one that is negative as an acceptor, while a neutral one may still be a deep trap. There two charges are given where a level lies within 0.1 eV, and a neutral defect's spread carrier counts as given up. The screening length is 2π times the in-plane polarisability. One-electron levels are Kohn–Sham eigenvalues above that method's valence band, aligned by the far atoms with no charge correction. They're among the ten bands on either side of the last filled one, less those that spread over the cell. Without spin or spin–orbit coupling each holds two electrons. HSE06's solid reservoirs have r²SCAN+rVV10's cells, which are scaled to its own minimum unless they hold layers, chains or molecules. In a limit that is rich in one of the host's elements, the monolayer sets the other's, and no further compound is considered. A method in which the monolayer is unstable against its elements has no such limits. Heights count from the bent sheet, and nearest atoms are in Å from the defect's middle, with z along the normal. Moments are Hirshfeld's. A small v is a vacancy.", "notes": ["The bottom of this sheet's conduction band is a weakly bound state near the vacuum level, so depths from it are less sure.", "H_N(-1) bends or strains the whole cell, so its energy depends on the cell's size.", "At the charge -2, HSE06 didn't hold a further electron at the defect."], "host_values": {"lattice_constants_Å": {"HSE06": [2.495], "r²SCAN+rVV10": [2.499], "rev-vdW-DF2": [2.509]}, "bonds_in_HSE06_Å": {"B–N": [1.44]}, "band_gap_eV": {"HSE06": 5.67, "screened hybrid": 7.72, "r²SCAN+rVV10": 5.21, "rev-vdW-DF2": 4.36, "r²SCAN+rVV10 with spin–orbit coupling": 5.21, "G₀W₀ from r²SCAN, on HSE06's structure": 7.34}, "valence_band_from_the_vacuum_eV": {"HSE06": -6.57, "screened hybrid": -7.85, "r²SCAN+rVV10": -6.04, "rev-vdW-DF2": -5.97, "r²SCAN+rVV10 with spin–orbit coupling": -6.04}, "static_screening_length_in_r²SCAN+rVV10_Å": 8.6, "formation_energy_eV_per_formula_unit": {"HSE06": -2.67, "r²SCAN+rVV10": -2.69, "rev-vdW-DF2": -2.55}}, "formation_energy_when_neutral_eV": {"caution": "Some of these results are doubtful; see the notes after them.", "from H₂ gas and N₂ gas": {"HSE06": 6.18, "r²SCAN+rVV10": 6.23, "rev-vdW-DF2": 5.98}, "on the two limits": "They are lower bounds, since a guest's own compounds with the host's elements may form first, which can raise them by several eV.", "B-rich, with H from H₂ gas": {"HSE06": 3.51, "r²SCAN+rVV10": 3.54, "rev-vdW-DF2": 3.43}, "N-rich, with H from H₂ gas": {"HSE06": 6.18, "r²SCAN+rVV10": 6.23, "rev-vdW-DF2": 5.98}, "notes_on_the_results": {"caution": ["The defect bends or strains the whole cell, so its energies depend on the cell's size, and a substrate would change them."]}}, "charge_with_the_Fermi_level_at_mid_gap": {"HSE06": "0", "screened hybrid": "0", "r²SCAN+rVV10": "0", "rev-vdW-DF2": "0"}, "charges_stable_within_the_gap": {"HSE06": [1, 0, -1], "screened hybrid": [2, 1, 0, -1]}, "charge_transition_levels": [{"transition": "(+2/+1)", "from_the_vacuum_eV": {"HSE06": -7.07, "screened hybrid": -7.19, "r²SCAN+rVV10": -7.07, "rev-vdW-DF2": -7.13, "r²SCAN+rVV10 with spin–orbit coupling": -7.07}, "above_the_valence_band_eV": {"HSE06": -0.5, "screened hybrid": 0.66, "r²SCAN+rVV10": -1.02, "rev-vdW-DF2": -1.16, "r²SCAN+rVV10 with spin–orbit coupling": -1.02}, "below_the_conduction_band_eV": {"HSE06": 6.17, "screened hybrid": 7.06, "r²SCAN+rVV10": 6.23, "rev-vdW-DF2": 5.52, "r²SCAN+rVV10 with spin–orbit coupling": 6.23}}, {"transition": "(+1/0)", "from_the_vacuum_eV": {"HSE06": -6.41, "screened hybrid": -6.36, "r²SCAN+rVV10": -6.23, "rev-vdW-DF2": -6.45, "r²SCAN+rVV10 with spin–orbit coupling": -6.23}, "above_the_valence_band_eV": {"HSE06": 0.16, "screened hybrid": 1.48, "r²SCAN+rVV10": -0.19, "rev-vdW-DF2": -0.47, "r²SCAN+rVV10 with spin–orbit coupling": -0.19}, "below_the_conduction_band_eV": {"HSE06": 5.51, "screened hybrid": 6.24, "r²SCAN+rVV10": 5.39, "rev-vdW-DF2": 4.84, "r²SCAN+rVV10 with spin–orbit coupling": 5.39}}, {"transition": "(0/-1)", "from_the_vacuum_eV": {"HSE06": -1.07, "screened hybrid": -1.09, "r²SCAN+rVV10": -1.18, "rev-vdW-DF2": -1.45, "r²SCAN+rVV10 with spin–orbit coupling": -1.19}, "above_the_valence_band_eV": {"HSE06": 5.5, "screened hybrid": 6.75, "r²SCAN+rVV10": 4.86, "rev-vdW-DF2": 4.53, "r²SCAN+rVV10 with spin–orbit coupling": 4.86}, "below_the_conduction_band_eV": {"HSE06": 0.17, "screened hybrid": 0.96, "r²SCAN+rVV10": 0.35, "rev-vdW-DF2": -0.16, "r²SCAN+rVV10 with spin–orbit coupling": 0.35}}], "agreement_of_the_methods": "HSE06, r²SCAN+rVV10 and rev-vdW-DF2 agree on the sign of the formation energy from the elements, and span 0.25 eV, or 4% of the largest. HSE06, screened hybrid, r²SCAN+rVV10 and rev-vdW-DF2 agree on its charge at mid-gap. From the vacuum, the 4 functionals' (+2/+1) levels span 0.12 eV, or 2% of HSE06's gap. From the vacuum, the 4 functionals' (+1/0) levels span 0.22 eV, or 4% of HSE06's gap. From the vacuum, the 4 functionals' (0/-1) levels span 0.38 eV, or 7% of HSE06's gap.", "states": [{"charge": 2, "method": "HSE06", "net_spin_μB": 0, "structure": "One H lies 0.19 Å sideways from a site of N, with 2 B at 1.49 and 1.52 Å. From it, that site's other neighbours are 1 B at 1.98 Å.", "Bader_charges_e": ["H -0.56"], "one_electron_levels_in_the_gap_eV": {"HSE06": ["2.76: empty, 61% on B, 22% on H, 17% on N", "2.85: empty, 64% on B, 19% on N, 16% on H", "3.00: empty, 63% on B, 22% on N, 15% on H", "4.76: empty, 70% on B, 27% on N", "4.82: empty, 73% on B, 25% on N", "5.20: empty, 72% on B, 27% on N", "5.28: empty, 49% on B, 44% on N, 7% on H", "5.40: empty, 72% on B, 27% on N", "5.47 (×2): empty, 68% on B, 29% on N"], "r²SCAN+rVV10 with spin–orbit coupling": ["1.93 (×2): empty", "2.00 (×2): empty", "2.28 (×2): empty", "4.02 (×2): empty", "4.07 (×2): empty", "4.49 (×2): empty", "4.64 (×2): empty", "4.70 (×2): empty", "4.77 (×2): empty", "4.85 (×2): empty"]}, "charge_correction_eV": 3.53, "nearest_atoms": ["H 0.00 0.00 -0.03", "B -0.12 -1.48 -0.03", "B 1.24 0.87 -0.02", "B -1.71 1.00 -0.04", "N 1.12 -2.06 -0.02", "N 2.36 0.08 -0.01", "N -1.39 -2.03 -0.03", "N 1.07 2.24 -0.01", "N -1.40 2.30 -0.03", "N -2.68 0.08 -0.05", "B 2.39 -1.37 -0.01", "B -2.68 -1.37 -0.04", "B -0.14 3.02 -0.02"]}, {"charge": 1, "method": "HSE06", "net_spin_μB": 1, "structure": "One H lies 1.02 Å along the normal and 0.50 Å sideways from a site of N, with 1 B at 1.22 Å. From it, that site's other neighbours are 2 B at 2.23 Å. The sheet bends by 0.3 Å across the cell.", "largest_moments_μB": ["B 0.28", "B 0.28", "B 0.08", "H 0.07"], "Bader_charges_e": ["H -0.62"], "one_electron_levels_in_the_gap_eV": {"HSE06": ["4.15: up, empty, 78% on B, 16% on N, 6% on H", "4.30: up, empty, 73% on B, 21% on N, 6% on H", "5.33: up, empty, 64% on B, 25% on N, 11% on H", "5.54: up, empty, 75% on B, 23% on N", "2.13: down, empty, 69% on B, 18% on N, 12% on H", "4.57: down, empty, 73% on B, 20% on N, 6% on H", "5.39: down, empty, 70% on B, 21% on N, 9% on H", "5.44: down, empty, 62% on B, 29% on N, 9% on H", "5.65: down, empty, 77% on B, 22% on N"], "r²SCAN+rVV10 with spin–orbit coupling": ["1.58: empty", "3.22: empty", "3.56: empty", "3.84: empty", "4.64: empty", "4.70: empty", "4.76 (×2): empty", "4.89: empty", "5.01 (×2): empty", "5.06 (×2): empty"]}, "charge_correction_eV": 0.88, "nearest_atoms": ["H 0.21 0.12 1.25", "B 1.14 0.66 0.66", "B -1.56 0.60 0.00", "B -0.26 -1.66 -0.01", "N 1.06 2.05 0.38", "N 2.31 -0.11 0.38", "N -1.42 1.99 0.08", "N 1.01 -2.23 0.08", "N -2.73 -0.15 -0.03", "N -1.49 -2.29 -0.03", "B -0.18 2.75 0.21", "B 2.29 -1.53 0.21", "B -2.75 -1.59 -0.04"]}, {"charge": 0, "method": "HSE06", "net_spin_μB": 0, "structure": "One H lies 1.48 Å along the normal and 0.79 Å sideways from a site of N, with 1 B at 1.20 Å. From it, that site's other neighbours are 2 B at 2.60 Å. Around a taken site of N, B–B has closed from 2.50 to 2.08 Å. The sheet bends by 0.5 Å across the cell.", "Bader_charges_e": ["H -0.66"], "one_electron_levels_in_the_gap_eV": {"HSE06": ["5.02: empty, 75% on B, 20% on N"], "r²SCAN+rVV10 with spin–orbit coupling": ["0.06 (×2): filled", "4.22 (×2): empty", "5.19 (×2): empty"]}, "nearest_atoms": ["H 0.34 0.20 1.85", "B 1.05 0.61 0.98", "B -0.48 -1.47 0.04", "B -1.51 0.32 0.04", "N 0.96 1.98 0.55", "N 2.19 -0.16 0.55", "N -1.50 1.81 0.13", "N 0.82 -2.21 0.13", "N -2.84 -0.24 -0.02", "N -1.62 -2.34 -0.02", "B 2.12 -1.57 0.30", "B -0.30 2.62 0.30", "B -2.89 -1.67 -0.05"]}, {"charge": -1, "method": "HSE06", "net_spin_μB": 1, "structure": "One H lies 1.61 Å along the normal and 0.90 Å sideways from a site of N, with 1 B at 1.20 Å. From it, that site's other neighbours are 2 B at 2.73 Å. Of the host's atoms, these have drawn together: B–B from 2.50 to 1.87 Å. The sheet bends by 0.5 Å across the cell.", "largest_moments_μB": ["B 0.29", "B 0.29", "B 0.05"], "Bader_charges_e": ["H -0.67"], "one_electron_levels_in_the_gap_eV": {"HSE06": ["0.06: up, filled, 82% on N, 18% on B", "0.41: up, filled, 53% on N, 38% on B, 9% on H", "0.52: up, filled, 85% on N, 15% on B", "4.66: up, filled, 75% on B, 20% on N, 5% on H", "0.12: down, filled, 83% on N, 17% on B", "0.55: down, filled, 85% on N, 15% on B", "0.59: down, filled, 51% on B, 40% on N, 10% on H"], "r²SCAN+rVV10 with spin–orbit coupling": ["0.08: filled", "0.14: filled", "0.44: filled", "0.54 (×2): filled", "0.61: filled", "4.26: filled"]}, "charge_correction_eV": 0.92, "nearest_atoms": ["H 0.00 -0.45 2.00", "B -0.93 1.18 0.01", "B 0.94 1.18 0.01", "B 0.00 -1.15 1.03", "N 1.24 -1.76 0.56", "N -1.23 -1.76 0.56", "N 2.31 0.44 0.11", "N -2.31 0.44 0.11", "N -1.20 2.64 -0.02", "N 1.20 2.64 -0.02", "B -2.41 -0.98 0.29", "B 2.42 -0.98 0.30", "B 0.00 3.40 -0.05"]}], "run_times": ["r²SCAN+rVV10 single point in our DFT code (50 atoms): 9 s on 4 vCPUs (AMD EPYC).", "r²SCAN+rVV10 rough relaxations of the search, up to eight in turn, in our DFT code, 17 runs (50 atoms): 34 to 2,395 s each on 4 vCPUs (AMD EPYC, Intel Xeon).", "relaxations with a learned potential, and not DFT (50 atoms): 11 s on one shared H100.", "relaxations with the learned potential PET-MAD, and not DFT (50 atoms): 77 s on 16 vCPUs (Intel Xeon).", "r²SCAN+rVV10 single point in our DFT code, 6 runs (162 atoms): 28 to 126 s each on 16 vCPUs (AMD EPYC, Intel Xeon).", "r²SCAN+rVV10 relaxation in our DFT code, 5 runs (162 atoms): 105 to 3,323 s each on 16 vCPUs (AMD EPYC).", "HSE06 single point in our DFT code (162 atoms): 16 s on one H200.", "HSE06 relaxation in our DFT code, 9 runs (162 atoms): 16 to 65 s each on one H200.", "HSE06 relaxation in our DFT code, 2 runs (162 atoms): 13 to 21 s each on one H100.", "HSE06 search for a lower electronic state in our DFT code, 3 runs (162 atoms): 25 to 38 s each on one H200.", "r²SCAN+rVV10 search for a lower electronic state in our DFT code, 4 runs (162 atoms): 73 to 155 s each on 16 vCPUs (AMD EPYC).", "screened hybrid single point in our DFT code (162 atoms): 33 s on one H200.", "screened hybrid single point with a search for a lower electronic state in our DFT code, 3 runs (162 atoms): 33 to 65 s each on one H200.", "rev-vdW-DF2 single point in our DFT code (162 atoms): 27 s on 16 vCPUs (AMD EPYC).", "rev-vdW-DF2 relaxation with a search for a lower electronic state in our DFT code, 4 runs (162 atoms): 102 to 484 s each on 16 vCPUs (AMD EPYC).", "r²SCAN+rVV10 spin–orbit single point in our DFT code (162 atoms): 14 s on one H200.", "r²SCAN+rVV10 spin–orbit single point with a search for a lower electronic state in our DFT code, 4 runs (162 atoms): 10 to 24 s each on one H200.", "HSE06 search for a lower electronic state in our DFT code (162 atoms): 35 s on one H100.", "screened hybrid single point with a search for a lower electronic state in our DFT code (162 atoms): 91 s on one H100."]}